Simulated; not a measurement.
{"fragment": "SiH2CH3", "formula": "SiCH5", "covered_by": "O*, 23 in the cell, or 17.0 a nm²", "face": "Mo₃Si(110)", "about": "Part of a network of reactions for the thermal atomic layer deposition of Mo3Si on itself. The slab was cut from the crystal at rev-vdW-DF2's lattice (a = 4.891 Å), and is 6.7 Å thick, with its lowest 44% of atoms held and Si outermost. In rev-vdW-DF2 it had the lowest surface energy of 15 endings of 5 low-index faces that aren't polar, each in its smallest cell, at chemical potentials midway between those of the film's equilibria with its two neighbouring solids. In rev-vdW-DF2's tests of this slab with Cl, CO and an adatom, a finer k-mesh than the energies' moved an energy of adsorption by up to 0.008 eV (0.5%), a wider cell (where the site was the same) by 0.005 eV (0.3%), and more held layers by 0.05 eV (3.1%), where the percentages are of those energies' mean size.", "method": "Plane-wave PAW DFT in our DFT code. rev-vdW-DF2 made the structures and vibrations, from starts that learned potentials proposed, and r²SCAN+rVV10, optB88-vdW and RPBE are single points on those structures. optB88-vdW is close kin to rev-vdW-DF2, so their agreement shows little. RPBE has no dispersion, so it binds large fragments too weakly, to the slab and to each other. A star marks what is adsorbed. Energies are electronic, with no zero-point energy unless they say so. PET-MAD ran with D3 dispersion. The slab is Mo48Si24, with its lowest 32 atoms held, in a cell of 1.35 nm² by 25 Å, with a dipole correction. Its k-mesh is 2×2 shifted for structures and 3×3 shifted for energies, which are extrapolated from a Gaussian smearing of 0.2 eV. Each energy had a search for lower electronic states. rev-vdW-DF2's also tested for a magnet, and the other methods have spin only where it found one. In a bond or a structure the slab's atoms are marked (s) and the layer's (l), and z is from the slab's highest atom under the layer alone. Atoms count as bonded within 1.22 times the sum of their covalent radii plus 0.1 Å, and hollows of different stacking aren't told apart. Wavenumbers are with the slab held still, so by the reduced mass the stretch of a bond to one of its atoms is too low, by up to about half where that atom is much the lighter. The layer is held still too, so the stretch of a heavy atom's bond to one of its light atoms can be several times too low. The layer's copies are spectators, and whatever the equation names is added to them. Every structure has that same count, which stay whole on the slab but are arranged anew, and its energy is taken against the layer alone, as its own search arranged it, which needn't be the lowest way. What is added can squeeze the spectators into the rest of a small cell, which can cost more than on a wide face at this coverage. Only a metal atom that is added, bare or in a complex, may bond to spectators, and not if one of its ligands is their like. Any other bond to one counts as another species, and so as another step. Whether such a layer would form, or last at a process's temperature, isn't tested here.", "the_layer_alone_in_rev-vdW-DF2": {"copies_by_their_bonds": {"O to 2 Mo and 1 Si": 15, "O to 1 Mo and 1 Si": 3, "O to 2 Si": 2, "O to 1 Mo and 2 Si": 1, "O to 4 Mo and 1 Si": 1, "O to 3 Mo and 1 Si": 1}, "copies_under_a_slab_atom": 3, "it_rebuilds_the_face": "It moves atoms of the slab by up to about 1.2 Å."}, "known_errors": ["Against 9 binding energies of H, O and small molecules on Ru, Rh and Ir, derived from measurements, the mean absolute error was 0.33 eV (29% of the mean size) in rev-vdW-DF2, 0.49 (43%) in r²SCAN+rVV10, 0.33 (29%) in optB88-vdW and 0.29 (25%) in RPBE. In rev-vdW-DF2, all of them were too strong. RPBE's error is mostly that of NH₃ and two alkanes, which it binds too weakly or not at all. In rev-vdW-DF2, 7 differences between them of over 0.2 eV (0.61 on average) were 25% off, and 100% had the right sign. So rev-vdW-DF2 missed our pass mark (0.2 eV and 25%, with differences under 50% off and 85% right in sign). Trends between faces are barely tested. No measured case had a halogen, a precursor or a large ligand, or was on Mo or a compound.", "That check is of clean faces. Among spectators only two values were checked, water's binding among O on Ru and CO's barrier to burning among O on Rh (with 0.44 of a layer, against the measured 0.5), and the mean absolute error was 0.18 eV (20% of the mean size) in rev-vdW-DF2, 0.33 (37%) in r²SCAN+rVV10, 0.18 (21%) in optB88-vdW and 0.27 (30%) in RPBE. These are too few for a pass.", "A lower arrangement may exist. A fragment that is no step's reactant has seldom had such a start.", "Of 161 random states and tops on covered faces, a search twice as long from another seed found one lower by over 0.1 eV for 29 (18%), by 1.12 eV at most, and only a higher one for 25. It found one for 1 of the 2 that had none.", "In 14 random cases with no spin in the narrower cells, VASP's r²SCAN+rVV10 gave the saddles' heights over their two ends within 0.008 eV of this program's on average (1.0% of their mean size), and 0.04 eV at worst."], "search": "The learned potential PET-MAD relaxed 120 starts, and then 64 changes to the lowest. Some were set aside, as two spectators came within bonding distance (44 starts); it bonded to a spectator (37 starts); one of the slab's atoms left its site (23 starts). Another learned potential relaxed the lowest again. DFT relaxed 1 of the proposed structures.", "reaction": "CH4(g) + SiH4(g) → SiH2CH3* + 1.5 H2(g)", "its_energy_eV": {"covered": {"r²SCAN+rVV10": -1.89, "optB88-vdW": -1.8, "RPBE": -1.27, "signs": "agree"}, "clean": {"rev-vdW-DF2": -1.08, "r²SCAN+rVV10": -1.2, "optB88-vdW": -0.9, "RPBE": -0.41}}, "rise_from_the_clean_face_eV": {"rev-vdW-DF2": -0.65, "r²SCAN+rVV10": -0.69, "optB88-vdW": -0.91, "RPBE": -0.87, "range": "0.26 eV, 33% of their mean size (0.26 eV without RPBE)", "signs": "agree"}, "in_rev-vdW-DF2": {"bonded": "Si to 1 Si", "bonded_on_the_clean_face": "Si to 2 Mo and 2 Si; H to 1 Mo (×2)", "bonds_to_the_slab_Å": {"Si5–Si(s)": [2.35]}, "own_bonds_Å": {"C1–H2": 1.1, "C1–H3": 1.1, "C1–H4": 1.1, "C1–Si5": 1.87, "Si5–H6": 1.49, "Si5–H7": 1.5}, "bader_charge_e": 0.58, "bader_charges_e": {"C1": -0.73, "H2": 0.03, "H3": 0.02, "H4": 0.07, "Si5": 2.46, "H6": -0.61, "H7": -0.65}, "work_function_eV": {"the_layer_alone": 6.38, "with_it": 5.91}, "wavenumbers_cm-1": "52 73 90 151 166 298 439 585 658 700 846 867 910 1232 1404 1419 2136 2202 2950 3023 3047", "moment_of_the_cell_μB": {"the_layer_alone": 0.52, "with_it": 0}, "to_the_nearest_spectators_Å": ["H3–O(l) 3.16", "Si5–O(l) 3.23", "Si5–O(l) 3.41"], "structure_Å": "C1 0.00 0.00 3.45; H2 -0.08 0.08 4.54; H3 0.88 -0.61 3.21; H4 -0.91 -0.49 3.07; Si5 0.14 1.71 2.70; H6 -1.05 2.58 2.87; H7 1.36 2.43 3.19; Si(s) 0.53 1.51 0.40; O(l) 2.42 -1.83 0.74; O(l) -2.62 0.49 1.54; O(l) 0.57 -0.11 -0.15"}, "notes_on_the_results": {"doubts": ["SiH2CH3*, with the layer, moves an atom of the slab by about 1.66 Å, so it doesn't simply lie on the face as that was cut."]}, "run_times": ["a search for a fragment's layers with the learned potential PET-MAD (104 atoms): 3,660 s on 16 vCPUs (AMD EPYC).", "anneals by molecular dynamics, and relaxations with a learned potential, and not DFT (95 atoms): 125 s on one shared H100.", "relaxations with a learned potential, and not DFT, 2 runs (95 to 102 atoms): 1 to 3 s each on one shared H100.", "rev-vdW-DF2 relaxation of a slab in our DFT code, 6 runs (95 to 102 atoms): 105 to 326 s each on 16 vCPUs (AMD EPYC, Intel Xeon).", "rev-vdW-DF2 single point on a slab in our DFT code, with a search for lower electronic states, 6 runs (95 to 102 atoms): 30 to 1,166 s each on 16 vCPUs (AMD EPYC, Intel Xeon).", "a search for a fragment's poses with the learned potential PET-MAD (79 atoms): 223 s on 16 vCPUs (AMD EPYC).", "a search for a fragment's poses among spectators with the learned potential PET-MAD (102 atoms): 1,725 s on 16 vCPUs (Intel Xeon).", "r²SCAN+rVV10 single point on a slab in our DFT code, with a search for lower electronic states, 3 runs (95 to 102 atoms): 211 to 825 s each on 16 vCPUs (AMD EPYC, Intel Xeon).", "optB88-vdW single point on a slab in our DFT code, with a search for lower electronic states, 3 runs (95 to 102 atoms): 69 to 923 s each on 16 vCPUs (AMD EPYC, Intel Xeon).", "RPBE single point on a slab in our DFT code, with a search for lower electronic states, 3 runs (95 to 102 atoms): 66 to 496 s each on 16 vCPUs (Intel Xeon).", "rev-vdW-DF2 force constants of an adsorbate by finite differences in our DFT code, 2 runs (102 atoms): 266 to 670 s each on 16 vCPUs (AMD EPYC, Intel Xeon)."]}